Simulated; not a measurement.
{"formula": "Ca2Rh2As", "space_group": "Fdd2", "property": "Bader charges", "method": {"name": "r²SCAN, with Bader's analysis of the density", "program": "our DFT code", "known_error": "In our tests on over 100 crystals, our DFT code's and VASP's mean charges of an element differed by 0.01 e in the median, and by about 0.3 e at most, in perchlorates, where our DFT code's match a calculation with all the electrons."}, "notes": ["A Bader charge is not an oxidation state: in a salt it's usually smaller, and in an alloy it also counts how the atoms share the space.", "Our own script averages the atoms' charges, and gives any maximum of the density on a bond between two like atoms of a non-metal or metalloid to those atoms.", "Electrons between the atoms, as in an electride, count as an atom's unless the density has a maximum there."], "values": {"mean_charges_e": {"Ca": 1.35, "Rh": -1.04, "As": -0.62}, "mean_basin_volumes_Å3": {"Ca": 14.4, "Rh": 25.9, "As": 23.4}}, "structure": {"cell": {"a": 9.958, "b": 15.118, "c": 5.517}, "sites": [["Ca", "16b", 0.0806, 0.2032, 0], ["Rh", "16b", 0.0912, 0.1312, 0.4968], ["As", "8a", 0, 0, 0.3048]], "relaxed_in": "r²SCAN", "starting_structure": "a calculated one, made by putting other elements into a structure from the Materials Project or the Crystallography Open Database and relaxing it with the learned potential PET-OMat"}, "ground_state": {"method": "r²SCAN", "program": "our DFT code", "energy_above_hull_meV_per_atom": 42, "magnetic_order": "none"}, "run_times": {"this_property": ["Our DFT code, r²SCAN single point with Bader charges (10 atoms, 480 k-points): 45 s on 4 vCPUs (AMD EPYC)."]}}